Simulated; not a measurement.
{"series": "In adatoms at steps of Zn", "what_changes": "the step", "about": "These values are gathered from the members' own records, and the series may have further members that aren't given here. A pair of members is compared in the methods that have both. The methods disagree on it if two put it in opposite orders, each by more than any stated margin, and it's otherwise too close to tell if one is within that margin. Signs are counted likewise. A percentage is null where the mean size is within the margin. Agreement between methods doesn't show that they're right.", "quantities": [{"quantity": "barrier for hopping along the step's foot, in eV", "methods_and_checks": ["Plane-wave PAW in the DFT code. Sites and paths were searched on a learned potential that was corrected to each member's first method, and were converged in every semilocal one, while any hybrid's values are single points. The steps lie only four to six rows apart, and wider terraces weren't tried. That, the slab's thinness and its k-mesh can each move a small value by a large part of itself. A barrier for hopping is the highest saddle on the lowest route that was found from the adatom's lowest site to a copy of it, less that site's energy. Against 5 measured barriers along steps, r²SCAN+rVV10's median error is 35% (0.27 eV), and against 10 measured Ehrlich–Schwoebel barriers it is 0.15 eV (120% of their mean size), with 0.68 eV the worst. PBEsol's are 39% and 136%, and RPBE's 30% and 98%. Always guessing the median measured value would err by 18% and 0.05 eV (44%), so both miss our marks. It was noticed afterwards that one measured descent probably counts from a trap at the step's brink. Counted so, r²SCAN+rVV10's median error falls to 0.10 eV (85%), which still misses. Real steps have kinks, at which descent can be easier."], "members": [{"member": "a B step (with a triangular microfacet) of Zn(0001)", "r²SCAN+rVV10": 0.062, "PBEsol": 0.069, "RPBE": 0.048}, {"member": "an A step (with a square microfacet) of Zn(0001)", "r²SCAN+rVV10": 0.075, "PBEsol": 0.072, "RPBE": 0.055}], "agreement": {"margin": 0.02, "all methods": {"on_each_member's_sign": {"agree": 2, "disagree": 0}, "on_each_pair's_order": {"agree": 0, "disagree": 0, "too_close_to_tell": 1}}, "PBEsol against r²SCAN+rVV10": {"on_each_member's_sign": {"agree": 2, "disagree": 0}, "on_each_pair's_order": {"agree": 0, "disagree": 0, "too_close_to_tell": 1}, "mean_difference": 0.002, "mean_absolute_difference_as_percent_of_the_mean_size": 7.3, "mean_absolute_difference_in_changes_between_members_as_percent_of_their_mean_size": null}, "RPBE against r²SCAN+rVV10": {"on_each_member's_sign": {"agree": 2, "disagree": 0}, "on_each_pair's_order": {"agree": 0, "disagree": 0, "too_close_to_tell": 1}, "mean_difference": -0.017, "mean_absolute_difference_as_percent_of_the_mean_size": 24.8, "mean_absolute_difference_in_changes_between_members_as_percent_of_their_mean_size": null}}}, {"quantity": "adsorption energy at the step's foot, in eV", "methods_and_checks": ["Plane-wave PAW in the DFT code. Sites and paths were searched on a learned potential that was corrected to each member's first method, and were converged in every semilocal one, while any hybrid's values are single points. The steps lie only four to six rows apart, and wider terraces weren't tried. That, the slab's thinness and its k-mesh can each move a small value by a large part of itself. An adsorption energy is from the clean slab and the free atom, and is negative where the atom binds. Against 26 measured adsorption energies of metal atoms, nearly all on metals, r²SCAN+rVV10's median error is 26% (0.53 eV; always guessing the measured median gives 15%), and it binds too strongly in 21. That misses our mark of 10%."], "members": [{"member": "a B step (with a triangular microfacet) of Zn(0001)", "r²SCAN+rVV10": -2.675, "PBEsol": -2.703, "RPBE": -1.92}, {"member": "an A step (with a square microfacet) of Zn(0001)", "r²SCAN+rVV10": -2.697, "PBEsol": -2.721, "RPBE": -1.971}], "agreement": {"margin": 0.02, "all methods": {"on_each_member's_sign": {"agree": 2, "disagree": 0}, "on_each_pair's_order": {"agree": 0, "disagree": 0, "too_close_to_tell": 1}}, "PBEsol against r²SCAN+rVV10": {"on_each_member's_sign": {"agree": 2, "disagree": 0}, "on_each_pair's_order": {"agree": 0, "disagree": 0, "too_close_to_tell": 1}, "mean_difference": -0.026, "mean_absolute_difference_as_percent_of_the_mean_size": 1.0, "mean_absolute_difference_in_changes_between_members_as_percent_of_their_mean_size": 18.2}, "RPBE against r²SCAN+rVV10": {"on_each_member's_sign": {"agree": 2, "disagree": 0}, "on_each_pair's_order": {"agree": 1, "disagree": 0}, "mean_difference": 0.74, "mean_absolute_difference_as_percent_of_the_mean_size": 27.6, "mean_absolute_difference_in_changes_between_members_as_percent_of_their_mean_size": 131.8}}}]}